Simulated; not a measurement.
{"formula": "Ba3Ga2Ge4O14", "space_group": "P321", "property": "infrared spectrum", "method": {"name": "r²SCAN, from the harmonic vibrations at Γ and the Born charges", "program": "dft", "known_error": "In our tests of r²SCAN on 200 measured infrared and Raman lines of 41 crystals, half of the frequencies were within 1.6% and nine in ten within 7%, soft ones worst, but no intensity was compared with a measurement."}, "notes": ["By symmetry, the optical modes are 10A1, seen in Raman spectra alone; 12A2, seen in infrared spectra alone; and 22E, seen in both Raman and infrared spectra.", "Only a few kinds of bond are examined in naming a mode's motion, so it may also stretch others.", "The lines are at their harmonic, transverse frequencies. Stability away from Γ wasn't calculated. Intensities are areas, averaged over directions and for a mole of the formula as it's written. A relative one has the largest as 100, and is null where symmetry forbids the line. Brackets give the direction of the field that is absorbed. Only the main shares of the kinetic energy are given.", "The remaining notes are on the crystal's structure and ground state.", "The gap in r²SCAN is typically 20 to 30% too narrow, by our tests."], "caution": "Some of these results are doubtful; see the notes after them.", "structure": {"cell": {"a": 8.617, "c": 5.009}, "sites": [["Ba", "3e", 0.4278, 0, 0], ["Ga", "2d", "1/3", "2/3", 0.5015], ["Ge", "1a", 0, 0, 0], ["Ge", "3f", 0.7559, 0, 0.5], ["O", "2d", "1/3", "2/3", 0.8537], ["O", "6g", 0.0975, 0.2042, 0.7706], ["O", "6g", 0.1649, 0.7177, 0.3532]], "relaxed_in": "r²SCAN", "starting_structure": "a calculated one from the Open Quantum Materials Database"}, "values": {"infrared_active_lines": 34, "strongest_line_cm-1": 685, "its_intensity_km_per_mol": 2404, "total_intensity_km_per_mol": 14389, "highest_polar_longitudinal_frequency_cm-1": 830, "lines": [{"frequency_cm-1": 87, "symmetry": "E (⊥ c)", "relative_intensity": 0, "raman_active": true, "kinetic_energy": "Ba 93%"}, {"frequency_cm-1": 92, "symmetry": "A2 (∥ c)", "relative_intensity": 6, "raman_active": false, "kinetic_energy": "O 42%, Ba 34%, Ge 24%"}, {"frequency_cm-1": 96, "symmetry": "E (⊥ c)", "relative_intensity": 0, "raman_active": true, "kinetic_energy": "Ba 78%"}, {"frequency_cm-1": 100, "symmetry": "A1", "relative_intensity": null, "raman_active": true, "kinetic_energy": "Ba 96%"}, {"frequency_cm-1": 111, "symmetry": "A2 (∥ c)", "relative_intensity": 0, "raman_active": false, "kinetic_energy": "O 57%, Ge 31%"}, {"frequency_cm-1": 116, "symmetry": "E (⊥ c)", "relative_intensity": 9, "raman_active": true, "kinetic_energy": "Ba 48%, Ge 22%, O 21%"}, {"frequency_cm-1": 125, "symmetry": "E (⊥ c)", "relative_intensity": 1, "raman_active": true, "kinetic_energy": "Ge 39%, Ga 27%, O 23%"}, {"frequency_cm-1": 138, "symmetry": "A2 (∥ c)", "relative_intensity": 0, "raman_active": false, "kinetic_energy": "Ba 88%"}, {"frequency_cm-1": 153, "symmetry": "A1", "relative_intensity": null, "raman_active": true, "kinetic_energy": "Ga 69%, O 31%"}, {"frequency_cm-1": 163, "symmetry": "E (⊥ c)", "relative_intensity": 4, "raman_active": true, "kinetic_energy": "O 62%, Ge 29%"}, {"frequency_cm-1": 165, "symmetry": "A2 (∥ c)", "relative_intensity": 1, "raman_active": false, "kinetic_energy": "O 38%, Ba 28%, Ga 26%"}, {"frequency_cm-1": 170, "symmetry": "E (⊥ c)", "relative_intensity": 0, "raman_active": true, "kinetic_energy": "Ga 39%, O 34%, Ge 21%"}, {"frequency_cm-1": 200, "symmetry": "E (⊥ c)", "relative_intensity": 0, "raman_active": true, "kinetic_energy": "O 51%, Ga 26%"}, {"frequency_cm-1": 205, "symmetry": "A1", "relative_intensity": null, "raman_active": true, "kinetic_energy": "Ge 53%, O 44%"}, {"frequency_cm-1": 206, "symmetry": "A2 (∥ c)", "relative_intensity": 11, "raman_active": false, "kinetic_energy": "O 54%, Ge 24%, Ga 21%"}, {"frequency_cm-1": 234, "symmetry": "E (⊥ c)", "relative_intensity": 44, "raman_active": true, "kinetic_energy": "O 52%, Ge 45%"}, {"frequency_cm-1": 259, "symmetry": "E (⊥ c)", "relative_intensity": 3, "raman_active": true, "kinetic_energy": "O 81%, Ge 17%"}, {"frequency_cm-1": 261, "symmetry": "A2 (∥ c)", "relative_intensity": 1, "raman_active": false, "kinetic_energy": "O 48%, Ge 47%"}, {"frequency_cm-1": 266, "symmetry": "E (⊥ c)", "relative_intensity": 0, "raman_active": true, "kinetic_energy": "O 59%, Ge 35%"}, {"frequency_cm-1": 271, "symmetry": "A1", "relative_intensity": null, "raman_active": true, "kinetic_energy": "O 88%"}, {"frequency_cm-1": 286, "symmetry": "E (⊥ c)", "relative_intensity": 81, "raman_active": true, "kinetic_energy": "O 72%, Ga 18%"}, {"frequency_cm-1": 305, "symmetry": "E (⊥ c)", "relative_intensity": 2, "raman_active": true, "kinetic_energy": "O 67%, Ge 23%"}, {"frequency_cm-1": 328, "symmetry": "A2 (∥ c)", "relative_intensity": 32, "raman_active": false, "kinetic_energy": "Ge 77%, O 19%"}, {"frequency_cm-1": 337, "symmetry": "E (⊥ c)", "relative_intensity": 10, "raman_active": true, "kinetic_energy": "O 72%, Ge 26%"}, {"frequency_cm-1": 359, "symmetry": "E (⊥ c)", "relative_intensity": 26, "raman_active": true, "kinetic_energy": "O 88%"}, {"frequency_cm-1": 362, "symmetry": "A1", "relative_intensity": null, "raman_active": true, "kinetic_energy": "O 81%, Ge 17%"}, {"frequency_cm-1": 427, "symmetry": "E (⊥ c)", "relative_intensity": 3, "raman_active": true, "kinetic_energy": "O 80%"}, {"frequency_cm-1": 456, "symmetry": "A1", "relative_intensity": null, "raman_active": true, "kinetic_energy": "O 81%"}, {"frequency_cm-1": 464, "symmetry": "E (⊥ c)", "relative_intensity": 0, "raman_active": true, "kinetic_energy": "O 83%"}, {"frequency_cm-1": 478, "symmetry": "A2 (∥ c)", "relative_intensity": 36, "raman_active": false, "kinetic_energy": "O 72%, Ge 17%"}, {"frequency_cm-1": 478, "symmetry": "E (⊥ c)", "relative_intensity": 3, "raman_active": true, "kinetic_energy": "O 81%"}, {"frequency_cm-1": 524, "symmetry": "E (⊥ c)", "relative_intensity": 45, "raman_active": true, "kinetic_energy": "O 81%, Ge 17%", "motion": "stretches Ge–O"}, {"frequency_cm-1": 531, "symmetry": "A2 (∥ c)", "relative_intensity": 8, "raman_active": false, "kinetic_energy": "O 86%", "motion": "stretches Ge–O"}, {"frequency_cm-1": 539, "symmetry": "A1", "relative_intensity": null, "raman_active": true, "kinetic_energy": "O 100%"}, {"frequency_cm-1": 685, "symmetry": "E (⊥ c)", "relative_intensity": 100, "raman_active": true, "kinetic_energy": "O 88%", "motion": "stretches Ge–O"}, {"frequency_cm-1": 709, "symmetry": "A2 (∥ c)", "relative_intensity": 51, "raman_active": false, "kinetic_energy": "O 84%, Ge 15%", "motion": "stretches Ge–O"}, {"frequency_cm-1": 717, "symmetry": "A2 (∥ c)", "relative_intensity": 41, "raman_active": false, "kinetic_energy": "O 86%", "motion": "stretches Ga–O"}, {"frequency_cm-1": 724, "symmetry": "A1", "relative_intensity": null, "raman_active": true, "kinetic_energy": "O 87%", "motion": "stretches Ga–O"}, {"frequency_cm-1": 729, "symmetry": "E (⊥ c)", "relative_intensity": 61, "raman_active": true, "kinetic_energy": "O 88%", "motion": "stretches Ge–O"}, {"frequency_cm-1": 749, "symmetry": "E (⊥ c)", "relative_intensity": 8, "raman_active": true, "kinetic_energy": "O 88%", "motion": "stretches Ge–O"}, {"frequency_cm-1": 791, "symmetry": "A1", "relative_intensity": null, "raman_active": true, "kinetic_energy": "O 95%", "motion": "stretches Ge–O"}, {"frequency_cm-1": 800, "symmetry": "E (⊥ c)", "relative_intensity": 5, "raman_active": true, "kinetic_energy": "O 97%", "motion": "stretches Ge–O"}, {"frequency_cm-1": 820, "symmetry": "A2 (∥ c)", "relative_intensity": 4, "raman_active": false, "kinetic_energy": "O 91%", "motion": "stretches Ge–O and Ga–O"}, {"frequency_cm-1": 835, "symmetry": "A1", "relative_intensity": null, "raman_active": true, "kinetic_energy": "O 94%", "motion": "stretches Ge–O and Ga–O"}]}, "ground_state": {"method": "r²SCAN", "program": "dft", "energy_above_hull_meV_per_atom": 14, "magnetic_order": "none"}, "notes_on_the_results": {"notes": ["The second strongest line, at 286 cm⁻¹, is 81% as strong as the strongest, so a small error could make them change places.", "The Born charges, as means over directions and each element's atoms, are 2.72 for Ba, 2.74 for Ga, 3.63 for Ge and −2.01 for O. A line's dipole needn't follow from the mean Born charges, since their principal values run from 3.30 to 4.99 for Ge and from −2.86 to −1.42 for O."]}, "run_times": {"this_property": ["r²SCAN DFPT Γ-point phonons, permittivity and Born charges with their ground state (23 atoms, 36 k-points, further k-points of its own for the field's response): 90 s on 16 vCPUs (Intel Xeon)."]}}